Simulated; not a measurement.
{"formula": "LuV6Sn6", "space_group": "P6/mmm", "property": "Bader charges", "method": {"name": "r²SCAN, with Bader's analysis of the density", "program": "our DFT code", "known_error": "In our tests on over 100 crystals, our DFT code's and VASP's mean charges of an element differed by 0.01 e in the median, and by about 0.3 e at most, in perchlorates, where our DFT code's match a calculation with all the electrons."}, "notes": ["Sites are numbered by element in the order of the structure's list, and are given only where an element's atoms differ by 0.05 e or more.", "A Bader charge is not an oxidation state: in a salt it's usually smaller, and in an alloy it also counts how the atoms share the space.", "Our own script averages the atoms' charges, and gives any maximum of the density on a bond between two like atoms of a non-metal or metalloid to those atoms.", "Electrons between the atoms, as in an electride, count as an atom's unless the density has a maximum there.", "The values leave out spin–orbit coupling."], "structure": {"cell": {"a": 5.455, "c": 9.202}, "sites": [["Lu", "1a", 0, 0, 0], ["V", "6i", 0.5, 0, 0.248], ["Sn", "2c", "1/3", "2/3", 0], ["Sn", "2d", "1/3", "2/3", 0.5], ["Sn", "2e", 0, 0, 0.3267]], "relaxed_in": "r²SCAN", "starting_structure": "a calculated one from the Open Quantum Materials Database"}, "values": {"mean_charges_e": {"Lu": 1.51, "V": 0.52, "Sn": -0.77}, "charges_of_unlike_sites_e": {"Sn1": -1.08, "Sn2": -0.47, "Sn3": -0.77}, "mean_basin_volumes_Å3": {"Lu": 15.2, "V": 12.9, "Sn": 24.1}}, "ground_state": {"method": "r²SCAN", "program": "our DFT code", "energy_above_hull_meV_per_atom": 0, "magnetic_order": "none"}, "run_times": {"this_property": ["Our DFT code, r²SCAN single point with Bader charges (13 atoms, 486 k-points): 42 s on 4 vCPUs (AMD EPYC)."]}}